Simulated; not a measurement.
{"fragment": "PH3", "formula": "PH3", "face": "CoAl(110)", "about": "Part of a network of reactions for the thermal atomic layer deposition of CoAl on itself. The slab was cut from the crystal at rev-vdW-DF2's lattice (a = 2.839 Å), and is 6.2 Å thick, with its lowest 50% of atoms held and Al and Co outermost. It's the face that NiAl and RhAl have lowest in rev-vdW-DF2, and its surface energy is 5% above that of CoAl's own lowest, (210), at the middle of the film's range of chemical potentials. In rev-vdW-DF2's tests of this slab with Cl, CO and an adatom, a finer k-mesh than the energies' moved an energy of adsorption by up to 0.02 eV (0.8%), a wider cell (where the site was the same) by 0.006 eV (0.3%), and more held layers by 0.04 eV (1.9%), where the percentages are of those energies' mean size. The clean slab has no moment in rev-vdW-DF2, but r²SCAN+rVV10 has a magnetic state that is 41 meV an atom lower, which isn't used.", "method": "Plane-wave PAW DFT. rev-vdW-DF2 made the structures and vibrations, from starts that learned potentials proposed, and r²SCAN+rVV10, optB88-vdW and RPBE are single points on those structures. optB88-vdW is close kin to rev-vdW-DF2, so their agreement shows little, and RPBE has no dispersion, so it binds large fragments too weakly. A star marks what is adsorbed. Each fragment is alone in its cell on a clean face, where a film that grows is crowded and rough. Energies are electronic, with no zero-point energy unless they say so. The slab is Al32Co32, with its lowest 32 atoms held, in a cell of 0.91 nm² by 22.5 Å, with a dipole correction. Its k-mesh is 2×2 shifted for structures and 3×3 shifted for energies, which are extrapolated from a Gaussian smearing of 0.2 eV. Each energy had a search for lower electronic states. rev-vdW-DF2's also tested for a magnet, and the other methods have spin only where it found one. Free molecules and solids were relaxed in rev-vdW-DF2 too, in cells and meshes of their own, and each method has one cutoff for them and the slab. Atoms count as bonded within 1.22 times the sum of their covalent radii plus 0.1 Å, and hollows of different stacking aren't told apart. Wavenumbers are with the slab held still, so by the reduced mass the stretch of a bond to one of its atoms is too low, by up to about half where that atom is much the lighter.", "search": "The learned potential PET-MAD relaxed 32 starts, which were made by docking it at random sites. It then tried 16 changes to the lowest. Another learned potential relaxed 96 more starts. DFT relaxed 3 of the proposed structures.", "known_errors": ["Against 9 binding energies of H, O and small molecules on Ru, Rh and Ir, derived from measurements, the mean absolute error was 0.33 eV (29% of the mean size) in rev-vdW-DF2, 0.49 (43%) in r²SCAN+rVV10, 0.33 (29%) in optB88-vdW and 0.29 (25%) in RPBE. In rev-vdW-DF2, all of them were too strong. RPBE's error is mostly that of NH₃ and two alkanes, which it binds too weakly or not at all. In rev-vdW-DF2, 7 differences between them of over 0.2 eV (0.61 on average) were 25% off, and 100% had the right sign. So rev-vdW-DF2 missed our pass mark (0.2 eV and 25%, with differences under 50% off and 85% right in sign). Trends between faces are barely tested. No measured case had a halogen, a precursor or a large ligand, or was on Mo or a compound.", "A random 75 early fragments were searched again, about three times as hard and from another seed. In rev-vdW-DF2 that found a state over 0.1 eV lower (3% of a mean formation energy) in 6 of them, by at most 0.8 eV. The larger ones among them had had about 50 to 65 starts on PET-MAD, where later ones have 112."], "first_starts_that_became_something_else_on_PET-MAD": {"PH* + 2 H*": 22, "PH2* + H*": 2}, "adsorption_energy_eV": {"reaction": "PH3(g) → PH3*", "rev-vdW-DF2": -1.68, "r²SCAN+rVV10": -1.93, "optB88-vdW": -1.62, "RPBE": -1.16, "range": "0.77 eV, 48% of their mean size (0.31 eV without RPBE)", "signs": "agree"}, "desorption": {"about": "Whole, by detailed balance with an ideal gas, assuming that every collision sticks with no barrier, on 15 sites a nm². It may react sooner. The adsorbate's atoms vibrate harmonically on a rigid slab, with imaginary modes and those under 50 cm⁻¹ raised to that, which understates the entropy of what is loosely bound.", "°C": [200, 300, 400], "rev-vdW-DF2_zero_point_change_on_adsorbing_eV": 0.1, "free_energy_of_adsorption_at_10_Pa_eV": {"rev-vdW-DF2": [-0.5, -0.28, -0.05], "r²SCAN+rVV10": [-0.76, -0.53, -0.31], "optB88-vdW": [-0.44, -0.22, 0.01], "RPBE": [0.01, 0.24, 0.46]}, "log10_rate_constant_per_s": {"rev-vdW-DF2": [-1.2, 1.7, 3.7], "r²SCAN+rVV10": [-3.9, -0.6, 1.8], "optB88-vdW": [-0.6, 2.2, 4.1], "RPBE": [4.3, 6.2, 7.5], "range": [8.2, 6.8, 5.7], "range_without_RPBE": [3.3, 2.8, 2.3]}}, "in_rev-vdW-DF2": {"bonded": "P to 1 Co", "bonds_to_the_slab_Å": {"P1–Co(s)": [2.14]}, "own_bonds_Å": {"P1–H2": 1.43, "P1–H3": 1.43, "P1–H4": 1.43}, "bader_charge_e": 0.05, "bader_charges_e": {"P1": 1.44, "H2": -0.46, "H3": -0.47, "H4": -0.46}, "work_function_eV": {"clean": 5.0, "with_it": 4.47}, "d_band_centre_of_the_bonded_atoms_when_clean_eV": -0.72, "largest_move_of_a_slab_atom_Å": 0.15, "wavenumbers_cm-1": "51 77 93 300 568 571 1028 1077 1079 2276 2288 2295", "poses_and_their_eV_above_it_on_the_structures_mesh": [["P to 1 Co", 0.0], ["P to 1 Al", 1.28]], "structure_Å": "P1 0.00 0.00 2.09; H2 0.15 1.22 2.83; H3 -1.12 -0.49 2.82; H4 0.99 -0.74 2.81; Co(s) -0.01 0.01 -0.05"}, "run_times": ["a search for a fragment's poses with the learned potential PET-MAD (68 atoms): 116 s on 16 vCPUs (Intel Xeon).", "relaxations with a learned potential, and not DFT (68 atoms): 7 s on one shared H100.", "rev-vdW-DF2 relaxation of a slab, 4 runs (64 to 68 atoms): 17 to 83 s each on 16 vCPUs (AMD EPYC).", "rev-vdW-DF2 single point on a slab, with a search for lower electronic states, 3 runs (64 to 68 atoms): 11 to 205 s each on 16 vCPUs (AMD EPYC).", "r²SCAN+rVV10 single point on a slab, with a search for lower electronic states, 2 runs (64 to 68 atoms): 62 to 66 s each on 16 vCPUs (AMD EPYC).", "optB88-vdW single point on a slab, with a search for lower electronic states, 2 runs (64 to 68 atoms): 22 to 23 s each on 16 vCPUs (AMD EPYC).", "RPBE single point on a slab, with a search for lower electronic states, 2 runs (64 to 68 atoms): 15 to 23 s each on 16 vCPUs (AMD EPYC).", "rev-vdW-DF2 force constants of an adsorbate by finite differences in the DFT code (68 atoms): 186 s on 16 vCPUs (AMD EPYC)."]}